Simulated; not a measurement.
{"formula": "SrMnPdAs2", "space_group": "I-4m2", "property": "relaxed structure and formation energy", "method": {"name": "r²SCAN", "program": "dft", "known_error": "On magnetic metals in our tests, it missed measured formation enthalpies by 0.08 eV per atom and volumes by 2% on average. Its competing phases and elements may have used any of our builds. Put on one zero, their energies agreed within 0.13 meV per atom in nine of ten, but about one magnetic run in fifty ended in another state."}, "notes": ["A learned potential took the relaxation's first steps, and DFT finished it. No distortion of lower symmetry was looked for, except any that an order of spins or orbitals brings, so the crystal may be unstable against one.", "The hull is built from a list of measured and predicted phases of these elements, in the same method. Most of those were relaxed by a learned potential and then loosely by DFT, which in a few left the potential's cell as it was.", "In our tests the cohesive energies of 22 transition metals missed by 0.4 eV per atom on average, and a compound carries its elements' errors in proportion.", "The states at the Fermi level are averaged over about 0.1 eV.", "Our list of phases has no other structure of this formula, so none was compared.", "r²SCAN can give a metal moments that are too large, or that the real one lacks, and can choose the wrong order."], "caution": "Some of these results are doubtful; see the notes after them.", "values": {"formation_energy_eV_per_atom": -0.832, "energy_above_hull_meV_per_atom": 53, "cohesive_energy_eV_per_atom": 3.8, "band_gap_eV": 0.0, "states_at_fermi_level_per_eV_per_atom": 0.39, "unenhanced_sommerfeld_coefficient_mJ_per_K2_per_mol_of_atoms": 0.93, "density_g_per_cm3": 6.38, "volume_Å3_per_atom": 20.76, "magnetic_order": "antiferromagnetic", "kind_of_order_is_decided_in_this_method": true, "net_moment_μB_per_formula_unit": 0.0, "dimensions_of_bonding": 3, "is_polar": false, "nearest_neighbours_Å": {"Mn–As": 2.54, "Pd–As": 2.54, "Sr–As": 3.34}, "neighbours": {"Sr": "8 As at 3.34 Å [distorted SrAs₈ cube]", "Mn": "4 As at 2.54 Å and 4 Pd at 2.98 Å [MnAs₄ tetrahedron]", "Pd": "4 As at 2.54 Å and 4 Mn at 2.98 Å [PdAs₄ tetrahedron]", "As": "2 Mn at 2.54 Å, 2 Pd at 2.54 Å, 1 As at 3.02 Å and 4 Sr at 3.34 Å"}, "shortest_distances_of_other_pairs_Å": {"Sr–Mn": 3.61, "Sr–Pd": 3.61}, "lowest_mixture_of_other_formulas": [{"formula": "SrMn2As2", "space_group": "P-3m1", "share_of_atoms": 0.5, "formation_energy_eV_per_atom": -0.929, "structure_is_from": "the Materials Project"}, {"formula": "Sr2Pd3As3", "space_group": "Immm", "share_of_atoms": 0.291, "formation_energy_eV_per_atom": -0.951, "structure_is_by_analogy": true}, {"formula": "SrPd3As2", "space_group": "C2/m", "share_of_atoms": 0.109, "formation_energy_eV_per_atom": -0.784, "structure_is_from": "Alexandria"}, {"formula": "SrPd4As6", "space_group": "C2/c", "share_of_atoms": 0.1, "formation_energy_eV_per_atom": -0.581, "structure_is_by_analogy": true}], "energy_above_that_mixture_meV_per_atom": 53}, "structure": {"cell": {"a": 4.208, "c": 11.728}, "sites": [["Sr", "2a", 0, 0, 0], ["Mn", "2c", 0, 0.5, 0.25], ["Pd", "2d", 0, 0.5, 0.75], ["As", "4e", 0, 0, 0.3712]], "relaxed_in": "r²SCAN", "before_relaxation": {"source": "a calculated one from the Alexandria database", "space_group": "I-4m2", "cell": {"a": 4.22, "c": 11.618}, "sites": [["Sr", "2a", 0, 0, 0], ["Mn", "2c", 0, 0.5, 0.25], ["Pd", "2d", 0, 0.5, 0.75], ["As", "4e", 0, 0, 0.371]]}}, "notes_on_the_results": {"notes": ["Through its 8 As, Sr shares faces with 4 Sr, edges with 4 Sr, 4 Mn and 4 Pd, and corners with 8 Mn and 8 Pd. Through its 4 As, Mn shares edges with 4 Sr and 4 Pd, and corners with 8 Sr and 4 Mn (Mn–As–Mn 112°). Through its 4 As, Pd shares edges with 4 Sr and 4 Mn, and corners with 8 Sr and 4 Pd (Pd–As–Pd 112°).", "The formation energy is relative to fcc Sr (ferromagnetic in r²SCAN, unlike the real metal; the moments lower that metal by about 8 meV per Sr atom), antiferromagnetic δ-Mn (lower in r²SCAN than its usual form), fcc Pd (ferromagnetic in r²SCAN, unlike the real metal; the moments lower that metal by about 10 meV per Pd atom) and black As (not its usual form).", "In its magnetic order, a distortion shifts atoms by up to 0.06 Å, which is averaged out in the structure that is given."]}, "run_times": {"relaxation_and_ground_state": ["The learned potential PET-OMat, first guess at the structure, which DFT may not use (5 atoms): 10 s on 4 vCPUs (AMD EPYC).", "r²SCAN single point, 6 runs (spin-polarised): from 9 s (5 atoms, 100 k-points) to 33 s (5 atoms, 1,152 k-points) on 4 vCPUs (AMD EPYC), summing to 2.2 min.", "r²SCAN single point, 6 runs (spin-polarised): from 15 s (10 atoms, 256 k-points, light settings) to 43 s (20 atoms, 288 k-points) on 16 vCPUs (AMD EPYC), summing to 2.2 min.", "r²SCAN relaxation (5 atoms, 400 k-points, spin-polarised, 4 steps): 30 s on 4 vCPUs (AMD EPYC).", "r²SCAN relaxation, 2 runs (spin-polarised, 5 steps): 18 s (10 atoms, 196 k-points) and 34 s (20 atoms, 98 k-points) on 16 vCPUs (AMD EPYC).", "r²SCAN single point with band energies (20 atoms, 288 k-points, bands at 75 k-points, spin-polarised): 88 s on 16 vCPUs (AMD EPYC).", "Together these used 84 vCPU-minutes."]}}